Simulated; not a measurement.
{"formula": "LiBaCeBr6", "space_group": "P-31c", "property": "refractive index and optical absorption", "method": {"name": "r²SCAN+U by independent particles, moved to HSE06's gap, without excitons, local fields, phonons or spin–orbit coupling", "program": "dft", "known_error": "We have no test on magnets, and in our tests on 54 other crystals with direct gaps over 1.2 eV, it missed the refractive index measured below the gap by 3% on average."}, "notes": ["Spin–orbit coupling, which is left out, splits a partly filled f shell, and may change the gap and this spectrum markedly.", "The onsets share the error of HSE06's gap. We have no test on such magnets, and in our tests on 44 magnetic insulators of 3d metals HSE06 missed the measured gap by 0.7 eV on average.", "The remaining notes are on the crystal's structure and ground state.", "In our tests on UO₂, CeO₂ and CeF₃, the gap in r²SCAN+U was about 1 to 3 eV too narrow (against the measured gaps in Chen and Kaltsoyannis, J. Phys. Chem. C 126, 11426, 2022; Lukens et al., Chemical Science, 2023; and Itoh et al., Journal of Luminescence, 2009).", "r²SCAN+U can choose the wrong magnetic order, or give one to a crystal that really has none."], "caution": "Some of these results are doubtful; see the notes after them.", "values": {"refractive_index_at_long_wavelengths": 1.67, "electronic_permittivity": 2.79, "refractive_index_at_589_nm": 1.69, "refractive_index_at_589_nm_by_polarisation": {"across c": 1.69, "along c": 1.68}, "birefringence_at_long_wavelengths": 0.011, "birefringence_at_589_nm": 0.012, "abbe_number": 49, "onset_of_direct_absorption_at_1_per_μm_eV": 6.17, "onset_above_band_gap_eV": 1.36, "onset_of_direct_absorption_at_10_per_μm_eV": 7.12, "direct_absorption_at_589_nm_per_μm": 0, "efficiency_of_an_ideal_solar_cell_0.5_μm_thick_by_direct_absorption_percent": 0.0}, "structure": {"cell": {"a": 7.309, "c": 14.013}, "sites": [["Li", "2c", "1/3", "2/3", 0.25], ["Ba", "2b", 0, 0, 0], ["Ce", "2d", "2/3", "1/3", 0.25], ["Br", "12i", 0.0146, 0.3682, 0.1339]], "relaxed_in": "r²SCAN+U (U = 1 eV on Ce)", "starting_structure": "a calculated one from the Alexandria database"}, "ground_state": {"method": "r²SCAN+U", "program": "dft", "energy_above_hull_meV_per_atom": 45, "magnetic_order": "ferromagnetic", "kind_of_order_is_decided_in_this_method": false}, "notes_on_the_results": {"notes": ["Every transition is moved up by 2.67 eV, which makes the least direct gap 4.81 eV, as in HSE06. That is also its band gap.", "The transition across r²SCAN+U's least direct gap, at M, is forbidden or nearly so: its Kane energy 2|p|²/m is under 0.01 eV. No transition at that point up to 3.0 eV higher has a mean Kane energy of 1 eV.", "Direct absorption that is under 1 per μm, but can still matter in a thick piece, begins at the least direct gap of 4.81 eV.", "The polarisations' onsets lie close together: their spread, from where one reaches 1 per μm to where all do, is 0.07 eV.", "Up to 12 eV, the mean ε₂, smoothed by 0.1 eV, has 5 peaks, of which the lowest in energy and the most prominent are 0.38 at 6.4 eV, 3.7 at 8.2 eV, 4.0 at 9.2 eV and 4.5 at 10.3 eV.", "The shift exceeds the gap that it corrects, so the strength of the absorption near the edge is uncertain. Where that absorption is strong, the index is uncertain too, even at long wavelengths. In a magnet one shift for all transitions is crude, and those within an ion's own shell, which colour many such crystals, are missing. r²SCAN+U misplaces the f levels of Ce, so the transitions from or to them are unreliable.", "The remaining notes are on the crystal's structure and ground state.", "The magnetic order is undecided, since the lowest states are too close to rank with confidence. The spins lie 7.3 Å or more apart and hardly couple, so they would be paramagnetic at all but the lowest temperatures."]}, "run_times": {"this_property": ["HSE06 single point with band energies (18 atoms, 12 k-points, bands at 3 k-points, spin-polarised): 7.0 min on 16 vCPUs (Intel Xeon).", "r²SCAN+U single point with independent-particle optics, 2 runs (18 atoms, 75 k-points, spin-polarised): 49 s (1 k-point for the optics, 71 empty bands) and 13 min (144 empty bands, k·p interpolation between the k-points) on 16 vCPUs (Intel Xeon).", "Together these used 5.6 vCPU-hours."]}}